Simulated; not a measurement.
{"formula": "PuH2Br6", "space_group": "C2/c", "property": "band gap", "method": {"name": "HSE06, without phonons or spin–orbit coupling", "program": "dft", "known_error": "We have no test on such magnets, and in our tests on four magnetic dioxides of actinides HSE06 missed the measured gap by 0.3 eV on average."}, "notes": ["Whether the gap is direct is judged in the zone of the magnetic cell, which is twice as large as the crystal's primitive cell and folds its bands.", "Spin–orbit coupling, which is left out, splits a partly filled f shell, and may change this gap markedly.", "The remaining notes are on the crystal's structure and ground state.", "A partly filled 5f shell has several states in r²SCAN, and a calculation can end in one that is up to 0.1 eV per atom above the lowest, with another gap and another ranking of the magnetic orders.", "r²SCAN puts the filled 5f levels of plutonium too high and the empty ones too low, so the real gap may be much wider than r²SCAN's, as it was by 1.5 to 2 eV in our tests of three dioxides.", "r²SCAN+rVV10 can choose the wrong magnetic order, or give one to a crystal that really has none."], "caution": "The crystal's structure or ground state is in some doubt; see the notes after the results.", "structure": {"cell": {"a": 13.103, "b": 11.801, "c": 6.747, "beta": 97.12}, "sites": [["Pu", "4e", 0, 0.1128, 0.25], ["H", "8f", 0.1214, 0.5238, -0.0411], ["Br", "8f", 0.1189, 0.0715, 0.6198], ["Br", "8f", 0.1275, 0.2605, 0.1186], ["Br", "8f", 0.1293, 0.4065, 0.6348]], "relaxed_in": "r²SCAN+rVV10", "starting_structure": "a calculated one from the Alexandria database"}, "values": {"band_gap_eV": 1.62, "gap_type": "direct", "least_direct_gap_eV": 1.62, "band_gap_with_spin_orbit_eV": null}, "ground_state": {"method": "r²SCAN+rVV10", "program": "dft", "energy_above_hull_meV_per_atom": 36, "band_gap_eV": 0.8, "band_gap_with_spin_orbit_eV": 0.8, "magnetic_order": "antiferromagnetic", "kind_of_order_is_decided_in_this_method": false}, "notes_on_the_results": {"notes": ["HSE06 with spin–orbit coupling isn't set up here for magnets. The change that the coupling makes in r²SCAN+rVV10 would leave a gap of 1.62 eV, but what it does to this partly filled shell there needn't hold in HSE06.", "The remaining notes are on the crystal's structure and ground state.", "The ground state's moments on plutonium are the spins alone, without the orbital moments that spin–orbit coupling brings. The real moments on plutonium, and their order, may be quite different, or they may vanish.", "The magnetic order is undecided, since the lowest states are too close to rank with confidence."]}, "run_times": {"this_property": ["HSE06 single point with band energies, 2 runs (36 atoms, 6 k-points, bands at 10 k-points, spin-polarised): 20 to 30 min each on 32 vCPUs.", "PBEsol+U single point, 2 runs (36 atoms, 4 k-points, spin-polarised): 44 s to 6.3 min each on 4 vCPUs (Intel Xeon).", "PBEsol+U search for the lowest filling of the orbitals (36 atoms, 4 k-points, spin-polarised, light settings): 14 min on 4 vCPUs (Intel Xeon).", "Together these used 28 vCPU-hours."]}}